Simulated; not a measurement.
{"formula": "La2Rh3PdSb4", "space_group": "P-4m2", "property": "optical response and colour of a metal", "method": {"name": "r²SCAN", "program": "dft", "known_error": "In our tests on 21 metals, its reflectance near 633 nm missed the measured one by 4 percentage points in the median, but by 19 to 28 in copper, TiN and AuAl₂, and in an earlier test by 38 in VN."}, "notes": ["The spectrum is that of independent particles, without local fields or spin–orbit coupling. The free electrons' damping isn't calculated, but taken as 0.1 eV. The transitions between bands are smeared by 0.1 eV, and their lifetimes, which would smooth peaks and dips, are left out.", "A reflectance is a flat surface's at normal incidence, and the colour is that of its mirror reflection in daylight. They and ε are means over polarisations. The film is free-standing and has that mean ε, and the sunlight is AM1.5G. The sphere is far smaller than the wavelength, and a value for a range is a mean over photon energy.", "r²SCAN misplaces the f levels of La, so the transitions from or to them are unreliable.", "The lowest plasmon is taken as the first energy at which ε₁ rises through zero with an ε₂ under 2, or under 5 if that zero is sharp. The strongest peak of energy loss can lie far higher. Over 8 eV ε₁ often grazes zero, so the plasmon can be many eV wide, and another zero could have counted. Its energy hasn't been tested against measurement."], "values": {"unscreened_plasma_energy_of_free_electrons_eV": 3.86, "least_unscreened_plasma_energy_over_polarisations_eV": 2.84, "polarisation_of_plasmon_and_onset": "across c", "lowest_plasmon_eV": 14.87, "interband_onset_eV": null, "reflectance_percent": {"450 nm": 36, "550 nm": 44, "633 nm": 41, "650 nm": 41}, "permittivity_at_633_nm": {"ε1": 2.5, "ε2": 11}, "interband_ε2": {"0.5 eV": 60, "0.75 eV": 31, "1 eV": 24, "1.25 eV": 18, "1.5 eV": 15, "2 eV": 11, "3 eV": 10, "5 eV": 7.6}, "colour_CIELAB": {"L*": 71, "a*": -4, "b*": 7, "C*": 8}, "sunlight_absorbed_by_an_opaque_piece_percent": 48, "daylight_through_a_10_nm_film_percent": 36, "width_of_hyperbolic_range_eV": 0.0, "absorption_of_a_small_sphere_in_water_um2_per_um3": {"400 to 700 nm": 18, "700 to 1350 nm": 8.8}, "mean_interband_ε2_from_800_to_2500_nm": 26}, "structure": {"cell": {"a": 4.622, "c": 10.321}, "sites": [["La", "2g", 0, 0.5, 0.2472], ["Rh", "1a", 0, 0, 0], ["Rh", "2g", 0, 0.5, 0.6176], ["Pd", "1b", 0.5, 0.5, 0], ["Sb", "1c", 0.5, 0.5, 0.5], ["Sb", "1d", 0, 0, 0.5], ["Sb", "2g", 0, 0.5, 0.8691]], "relaxed_in": "r²SCAN", "starting_structure": "a calculated one from the Alexandria database"}, "ground_state": {"method": "r²SCAN", "program": "dft", "energy_above_hull_meV_per_atom": 11, "magnetic_order": "none"}, "notes_on_the_results": {"notes": ["The free electrons' plasma energy is 3.86 eV (4.3 across c and 2.8 along c). The plasmon is given for light polarised across c, where the crystal conducts best. That polarisation's ε₁ first rises through zero at 1.76 eV, but with an ε₂ of 10 that is too damped to count as a plasmon. The lowest zero that is sharp, or has little loss, is the plasmon at 14.87 eV.", "For light polarised across c, the ε₂ of the transitions between bands is already over 1 at 0.3 eV, the lowest energy that is looked at, so no onset is given. A clear window, in which it stays under 1 just above the plasmon, is looked for only where the plasmon lies under 5 eV.", "The absorption of a small sphere of it in water has no strong, clear peak between 0.5 and 5 eV, but rises to 48 μm² per μm³ by 5 eV. The sphere's plasmon needs ε₁ near −3.5 and a small ε₂.", "From 5.80 eV to 6.53 eV, ε₁ is negative for one polarisation and positive for another, and that is the widest of several such stretches. But to count as hyperbolic it has to be larger in size than ε₂ in both, and no such range is 0.05 eV wide. Within that stretch it comes nearest at 6.28 eV, where ε is −0.91 + 7.9i across c and 0.74 + 6.8i along c."]}, "run_times": {"this_property": ["r²SCAN single point with independent-particle optics (10 atoms, 294 k-points, 147-point k-mesh for the optics, 185 bands, k·p interpolation between the k-points): 2.0 min on 4 vCPUs (AMD EPYC)."]}}